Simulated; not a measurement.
{"formula": "Nb3In", "space_group": "Cmcm", "property": "relaxed structure and formation energy", "method": {"name": "r²SCAN", "program": "dft", "known_error": "On alloys and other crystals with few anions or none in our tests, it missed measured formation enthalpies by 0.05 eV per atom and volumes by 1.5% on average. Its competing phases and elements may have used any of our builds. Put on one zero, their energies agreed within 0.13 meV per atom in nine of ten, but about one magnetic run in fifty ended in another state."}, "notes": ["A learned potential took the relaxation's first steps, and DFT finished it. No distortion of lower symmetry was looked for, except any that an order of spins or orbitals brings, so the crystal may be unstable against one.", "The hull is built from a list of measured and predicted phases of these elements, in the same method. Most of those were relaxed by a learned potential and then loosely by DFT, which in a few left the potential's cell as it was.", "In our tests the cohesive energies of 22 transition metals missed by 0.4 eV per atom on average, and a compound carries its elements' errors in proportion.", "The states at the Fermi level are averaged over about 0.1 eV.", "A label such as Nb1 counts that element's sites, in the structure's order.", "The formation energy is relative to bcc Nb and tetragonal In."], "structure": {"cell": {"a": 6.373, "b": 9.783, "c": 4.808}, "sites": [["Nb", "4c", 0, 0.1319, 0.25], ["Nb", "8g", 0.2459, 0.8937, 0.25], ["In", "4c", 0, 0.6488, 0.25]], "relaxed_in": "r²SCAN", "before_relaxation": {"source": "a calculated one from the Alexandria database", "space_group": "Cmcm", "cell": {"a": 6.425, "b": 9.812, "c": 4.817}, "sites": [["Nb", "4c", 0, 0.1323, 0.25], ["Nb", "8g", 0.2452, 0.8944, 0.25], ["In", "4c", 0, 0.6487, 0.25]]}}, "values": {"formation_energy_eV_per_atom": -0.074, "energy_above_hull_meV_per_atom": 11, "cohesive_energy_eV_per_atom": 5.5, "band_gap_eV": 0.0, "states_at_fermi_level_per_eV_per_atom": 0.58, "unenhanced_sommerfeld_coefficient_mJ_per_K2_per_mol_of_atoms": 1.36, "density_g_per_cm3": 8.72, "volume_Å3_per_atom": 18.73, "magnetic_order": "none", "dimensions_of_bonding": 3, "is_polar": false, "nearest_neighbours_Å": {"Nb–Nb": 2.81, "Nb–In": 2.86}, "neighbours": {"Nb1": "10 Nb (8 at 2.81 to 3.03 and 2 at 3.53 Å) and 4 In (2 at 3.19 and 2 at 3.22 Å)", "Nb2": "8 Nb at 2.81 to 3.24 Å and 4 In (1 at 2.86, 2 at 2.93 and 1 at 2.97 Å)", "In": "12 Nb at 2.86 to 3.22 Å [distorted anticuboctahedron]"}, "shortest_distances_of_other_pairs_Å": {"In–In": 3.78}, "lowest_mixture_of_other_formulas": [{"formula": "Nb5In", "space_group": "P4/mmm", "share_of_atoms": 0.848, "formation_energy_eV_per_atom": -0.042, "structure_is_from": "Alexandria"}, {"formula": "Nb2In5", "space_group": "P4/mbm", "share_of_atoms": 0.152, "formation_energy_eV_per_atom": -0.135, "structure_is_by_analogy": true}], "energy_above_that_mixture_meV_per_atom": -18}, "measured": ["Measured on Nb3In (Pm-3n): band gap 0 eV (a metal, no gap).", "Measured on Nb3In (Pm-3n): volume 18.64 Å³/atom (diffraction)."], "notes_on_the_results": {"notes": ["The crystal lies 11 meV per atom above another structure of this formula, one from Alexandria in space group P4/mmm. That structure has a formation energy of −0.085 eV per atom and 18.8 Å³ per atom, and is listed with 4 atoms in its primitive cell. On its own mesh of k-points, that structure's gap is zero in r²SCAN.", "Another structure of this formula, a measured one (COD 1538629) in space group Pm-3n, lies 23 meV per atom above the crystal.", "No lower state came from starting with parallel or opposed spins."]}, "run_times": {"relaxation_and_ground_state": ["The learned potential PET-MAD, first guess at the structure, which DFT may not use (8 atoms): 17 s on 4 vCPUs (AMD EPYC).", "r²SCAN single point, 9 runs (8 atoms): from 10 s (216 k-points, light settings) to 32 s (216 k-points, spin-polarised, light settings) on 4 vCPUs (Intel Xeon), summing to 3.4 min.", "r²SCAN single point, 2 runs (16 atoms, 108 k-points, spin-polarised, light settings): 14 to 15 s each on 16 vCPUs (Intel Xeon).", "r²SCAN relaxation (8 atoms, 240 k-points, 8 steps): 17 s on 16 vCPUs (Intel Xeon).", "r²SCAN single point with band energies (8 atoms, 288 k-points, bands at 250 k-points): 13 s on 16 vCPUs (Intel Xeon).", "Together these used 30 vCPU-minutes."]}}